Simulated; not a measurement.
{"formula": "WRu2P", "space_group": "P4/mmm", "property": "optical response and colour of a metal", "method": {"name": "r²SCAN", "program": "dft", "known_error": "In our tests on 21 metals, its reflectance near 633 nm missed the measured one by 4 percentage points in the median, but by 19 to 28 in copper, TiN and AuAl₂, and in an earlier test by 38 in VN."}, "notes": ["The spectrum is that of independent particles, without local fields or spin–orbit coupling. The free electrons' damping isn't calculated, but taken as 0.1 eV. The transitions between bands are smeared by 0.1 eV, and their lifetimes, which would smooth peaks and dips, are left out.", "A reflectance is a flat surface's at normal incidence, and the colour is that of its mirror reflection in daylight. They and ε are means over polarisations. The film is free-standing and has that mean ε, and the sunlight is AM1.5G. The sphere is far smaller than the wavelength, and a value for a range is a mean over photon energy. The dip is the lowest clear local minimum from 390 to 750 nm, and its place is only rough.", "The lowest plasmon is taken as the first energy at which ε₁ rises through zero with an ε₂ under 2, or under 5 if that zero is sharp."], "structure": {"cell": {"a": 2.82, "c": 6.742}, "sites": [["W", "1a", 0, 0, 0], ["Ru", "2h", 0.5, 0.5, 0.2896], ["P", "1b", 0, 0, 0.5]], "relaxed_in": "r²SCAN", "starting_structure": "a calculated one from the Alexandria database"}, "values": {"unscreened_plasma_energy_of_free_electrons_eV": 5.83, "least_unscreened_plasma_energy_over_polarisations_eV": 5.57, "polarisation_of_plasmon_and_onset": "none, as they are those of the mean ε", "lowest_plasmon_eV": null, "interband_onset_eV": null, "reflectance_percent": {"450 nm": 57, "550 nm": 64, "633 nm": 59, "650 nm": 58}, "permittivity_at_633_nm": {"ε1": 17, "ε2": 36}, "dip_in_reflectance": {"wavelength_nm": 410, "reflectance_percent": 54}, "interband_ε2": {"0.5 eV": 24, "0.75 eV": 23, "1 eV": 21, "1.25 eV": 23, "1.5 eV": 32, "2 eV": 37, "3 eV": 23, "5 eV": 15}, "colour_CIELAB": {"L*": 83, "a*": -4, "b*": 5, "C*": 6}, "sunlight_absorbed_by_an_opaque_piece_percent": 40, "daylight_through_a_10_nm_film_percent": 10, "width_of_hyperbolic_range_eV": 0.0, "absorption_of_a_small_sphere_in_water_um2_per_um3": {"400 to 700 nm": 8.4, "700 to 1350 nm": 3.9}, "mean_interband_ε2_from_800_to_2500_nm": 24}, "ground_state": {"method": "r²SCAN", "program": "dft", "energy_above_hull_meV_per_atom": 124, "magnetic_order": "none"}, "notes_on_the_results": {"notes": ["The free electrons' plasma energy is 5.83 eV (6.0 across c and 5.6 along c). The mean ε₁ first rises through zero at 1.02 eV, but with an ε₂ of 24 that is too damped to count as a plasmon. The mean ε has no plasmon up to 24 eV.", "Up to 8 eV, the mean ε₂ of the transitions between bands has a local peak of 42 at 2.2 eV. It is already over 1 at 0.3 eV, the lowest energy that is looked at, so no onset is given.", "At 633 nm, depending on the polarisation, it reflects 60% across c and 58% along c, a contrast of 2 points.", "Between 0.5 and 5 eV, a small sphere of it in water absorbs with its most prominent peak at 1.08 eV, where its cross-section for each volume is 4.6 μm² per μm³ and ε is 1.8 + 20i for the polarisation that absorbs most. By 5 eV that cross-section has risen further, to 35. The sphere's plasmon needs ε₁ near −3.5 and a small ε₂.", "From 2.19 eV to 2.80 eV, ε₁ is negative for one polarisation and positive for another, and that is the widest of several such stretches. But to count as hyperbolic it has to be larger in size than ε₂ in both, and no such range is 0.05 eV wide. Within that stretch it comes nearest at 2.38 eV, where ε is −5.8 + 32i across c and 7.1 + 40i along c."]}, "run_times": {"this_property": ["r²SCAN single point with independent-particle optics (4 atoms, 1,152 k-points, 60 bands, k·p interpolation between the k-points): 45 s on 4 vCPUs (AMD EPYC)."]}}